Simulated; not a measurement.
{"formula": "La2Si2O7", "space_group": "C2/m", "property": "point defect", "of": {"defect": "Al on Si's site"}, "method": {"name": "HSE06 supercell at one k-point, with the atoms held where r²SCAN left them after a search in PBEsol, and corrected for its size", "program": "VASP 6.6.1, with our DFT code for the band gap and the permittivities, and pydefect 0.10.1 for the correction"}, "notes": ["Charges from +1 to −1 were calculated, in a supercell of 66 atoms whose images lie 9.5 Å apart. There, at one mean-value k-point, away from Γ, VASP relaxed ten defect structures with PBEsol, and then, with r²SCAN, the best at each charge that the defect held. A relaxation stops, often at its first step in the second functional, once it is predicted to gain under 4 meV more in the first or 8 meV in the second, and that gain is counted. One that runs out of steps may have up to 50 meV left. The size correction (after Kumagai and Oba) uses a static permittivity of 9.8 to 11.5 by axis.", "This Al has no valence electron left to give once the defect's charge is −1, so at +1 the further holes are on the host's atoms. Only the nearest neighbours are listed, so longer bonds may be left out.", "The remaining notes are on the crystal's structure and ground state.", "The gap in r²SCAN is typically 20 to 30% too narrow, by our tests."], "caution": "Some of these results are doubtful; see the notes after them.", "values": {"host_band_gap_eV": 6.22, "stable_charges": [1, 0, -1], "transition_levels": [{"charges": "+1/0", "above_valence_band_eV": 0.45, "below_conduction_band_eV": 5.77}, {"charges": "0/-1", "above_valence_band_eV": 0.94, "below_conduction_band_eV": 5.28}]}, "structure": {"cell": {"a": 7.269, "b": 9.497, "c": 4.771, "beta": 100.81}, "sites": [["La", "4g", 0, 0.3029, 0], ["Si", "4i", 0.2116, 0, 0.4194], ["O", "2c", 0, 0, 0.5], ["O", "4i", 0.3647, 0, 0.7146], ["O", "8j", 0.2344, 0.1415, 0.2347]], "relaxed_in": "r²SCAN", "starting_structure": "a calculated one from the Alexandria database"}, "ground_state": {"method": "r²SCAN", "program": "our DFT code", "energy_above_hull_meV_per_atom": 62, "magnetic_order": "none"}, "notes_on_the_results": {"notes": ["VASP then ran HSE06 on three of the defect's structures and on the perfect cell, with the atoms held. Those are the states that were stable in r²SCAN or might become so, and the hybrid hasn't tested any other charge. The valence-band top is the perfect cell's highest level, moved by r²SCAN's step from its k-point to the true top, and the gap of 6.2 eV is HSE06's by our DFT code.", "As the Fermi level rises through the gap, the defect's charge goes from +1 to 0, then −1. (+1/0) lies 0.45 eV above the valence-band top and 5.77 eV below the conduction-band bottom. (0/−1) lies 0.94 eV above the valence-band top and 5.28 eV below the conduction-band bottom.", "Counting from the valence-band top, the study from r²SCAN's energies, in the same gap, has (+1/0) at 0.22 eV; (0/−1) at 1.02 eV.", "At a charge of −1, it has 4 O at 1.76 Å, where Si had 4 O at 1.62 to 1.65 Å. At a charge of 0, with one unpaired electron and 79% of the atoms' spin on one O, it has 4 O at 1.73 to 1.79 Å, where Si had 4 O at 1.62 to 1.65 Å. At a charge of +1, it has 4 O at 1.67 to 1.82 Å, where Si had 4 O at 1.62 to 1.65 Å, and lies 0.3 Å off the site, and one O atom has moved 1.0 Å off its site, and two O have formed a bond of 1.52 Å.", "At a charge of 0, HSE06 leaves a force of 0.9 eV/Å, net of any in the perfect cell, on an atom, so that state might gain up to some tenths of an eV by relaxing.", "Much of the conduction-band bottom lies on La, whose 4f levels r²SCAN misplaces, so the defect's levels are less sure than usual.", "In the study in r²SCAN, the last hole at a charge of +1 is bound hardly more deeply, if at all, than one that traps itself in the perfect crystal, which gains 0.86 eV with its self-interaction avoided. So it may belong or pass to the host, and that charge may not be stable. HSE06 often makes so wide a gap too narrow, by a few tenths of an eV or, in the widest, by over 2 eV, so levels may lie further from one edge or both than is given, and one just inside the true gap may be missed.", "The remaining notes are on the crystal's structure and ground state.", "The crystal lies 62 meV per atom above another structure of this formula, in space group P4_1."], "on_the_method": {"known_error": "Only two deep acceptors' levels were checked, which were 0.06 and 0.13 eV deeper than measured."}}, "run_times": {"this_property": ["Our DFT code, r²SCAN single point (11 atoms, 75 k-points): 8 s on 4 vCPUs (AMD EPYC).", "Our DFT code, HSE06 single point with band energies (11 atoms, 36 k-points, bands at 3 k-points): 42 s on 16 vCPUs (AMD EPYC).", "Our DFT code, r²SCAN single point with band energies (11 atoms, 135 k-points, bands at 4 k-points): 10 s on 4 vCPUs (AMD EPYC).", "Our DFT code, r²SCAN DFPT Γ-point phonons, permittivity and Born charges with their ground state (11 atoms, 75 k-points, further k-points of its own for the field's response): 17 s on 16 vCPUs (AMD EPYC).", "pydefect, finite-size charge corrections, 11 runs: 2 to 3 s each on 4 vCPUs, summing to 25 s.", "Its runs, timed or not, include those on the perfect crystal, and the semilocal search for the defect's structures."]}}